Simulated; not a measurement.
{"formula": "WFeP8", "space_group": "P-31c", "property": "Mössbauer parameters", "of": {"nucleus": "57Fe"}, "method": {"name": "r²SCAN", "program": "dft", "known_error": "In our tests its isomer shifts missed 37 measured ones by 0.07 mm/s on average, and its splittings were typically a quarter off, but far more in FeSi, FeP and FeSe and where d orbitals are nearly degenerate."}, "notes": ["The parameters are for atoms at rest. Velocities are for the γ ray of 14.41 keV. The splitting has the sign of eQVzz, for the excited level's tabulated quadrupole moment Q of +160 mb (Stone, IAEA, INDC(NDS)-0833, 2021).", "The isomer shift is against α-iron, at room temperature, from the density at the nucleus by a straight line that is fitted to the measured shifts of 37 sites.", "Spin–orbit coupling is left out, which can move the gradients at and beside W. In our tests it moved some heavy elements' by next to nothing, and Bi's in Bi₂Se₃ by over half.", "The remaining notes are on the crystal's structure and ground state.", "r²SCAN puts the magnetic metals Cr, Fe and Co too low in energy beside many of their compounds, so one that has been made can seem unstable, most of all where that element is among its competing phases."], "caution": "The crystal's structure or ground state is in some doubt; see the notes after the results.", "structure": {"cell": {"a": 6.168, "c": 8.731}, "sites": [["W", "2c", "1/3", "2/3", 0.25], ["Fe", "2b", 0, 0, 0], ["P", "4f", "1/3", "2/3", 0.5347], ["P", "12i", 0.0432, 0.3135, 0.6484]], "relaxed_in": "r²SCAN", "starting_structure": "a guess, made by putting other elements into another crystal's structure, and relaxing or resizing it with learned potentials"}, "values": {"sites": {"Fe": {"isomer_shift_mm_per_s": -0.03, "quadrupole_splitting_mm_per_s": -0.2, "Vzz_1e21_V_per_m2": -1.18, "asymmetry": 0, "Vzz_axis": "along c"}}}, "ground_state": {"method": "r²SCAN", "program": "dft", "energy_above_hull_meV_per_atom": 66, "magnetic_order": "none"}, "notes_on_the_results": {"notes": ["By Löwdin's projections, Fe's d orbitals hold 7.11 electrons, and dxy + dx²−y² − (dxz + dyz)/2 − dz² is −0.07, with z along the axis of Vzz. These counts move charge from anions to cations, so they compare only between sites with like neighbours, and to about 0.03 electron. A positive imbalance makes Vzz more positive, but uneven p orbitals, which aren't counted, often outweigh it.", "The remaining notes are on the crystal's structure and ground state.", "The ground state's bands, in r²SCAN, touch or overlap only slightly, and that functional can close a real gap."]}, "run_times": {"this_property": ["r²SCAN single point with electric field gradients, 2 runs (20 atoms): 9 s (384 k-points) and 15 s (648 k-points) on 16 vCPUs (AMD EPYC).", "r²SCAN single point (20 atoms, 384 k-points): 14 s on 16 vCPUs (AMD EPYC).", "Together these used 10 vCPU-minutes."]}}